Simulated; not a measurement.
{"formula": "Mg6PdO8", "space_group": "Fm-3m", "property": "relaxed structure and formation energy", "method": {"name": "r²SCAN", "program": "dft", "known_error": "On oxides and halides in our tests, it missed measured formation enthalpies by 0.07 eV per atom and volumes by 1% on average. Its competing phases and elements may have used any of our builds. Put on one zero, their energies agreed within 0.13 meV per atom in nine of ten, but about one magnetic run in fifty ended in another state."}, "notes": ["A learned potential took the relaxation's first steps, and DFT finished it. No distortion of lower symmetry was looked for, except any that an order of spins or orbitals brings, so the crystal may be unstable against one.", "The hull is built from a list of measured and predicted phases of these elements, in the same method. Most of those were relaxed by a learned potential and then loosely by DFT, which in a few left the potential's cell as it was.", "In our tests the cohesive energies of 22 transition metals missed by 0.4 eV per atom on average, and a compound carries its elements' errors in proportion.", "A label such as O1 counts that element's sites, in the structure's order.", "The formation energy is relative to hcp Mg, fcc Pd (ferromagnetic in r²SCAN, unlike the real metal; the moments lower that metal by about 10 meV per Pd atom) and O₂ molecules.", "Our list of phases has no other structure of this formula, so none was compared.", "In our tests on compounds of Rh, Ir, Pd, Pt or Au with oxygen or a halogen, the gap in r²SCAN was typically 30 to 50% narrower than HSE06's, which may itself be too wide."], "structure": {"cell": {"a": 8.429}, "sites": [["Mg", "24d", 0, 0.25, 0.25], ["Pd", "4a", 0, 0, 0], ["O", "8c", 0.25, 0.25, 0.25], ["O", "24e", 0.2377, 0, 0]], "relaxed_in": "r²SCAN", "before_relaxation": {"source": "a guess, made by putting other elements into another crystal's structure, and relaxing or resizing it with learned potentials", "space_group": "Fm-3m", "cell": {"a": 8.43}, "sites": [["Mg", "24d", 0, 0.25, 0.25], ["Pd", "4a", 0, 0, 0], ["O", "8c", 0.25, 0.25, 0.25], ["O", "24e", 0.238, 0, 0]]}}, "values": {"formation_energy_eV_per_atom": -2.51, "energy_above_hull_meV_per_atom": 0, "cohesive_energy_eV_per_atom": 4.98, "band_gap_eV": 2.57, "gap_is_direct": true, "least_direct_gap_eV": 2.57, "density_g_per_cm3": 4.22, "volume_Å3_per_atom": 9.98, "magnetic_order": "none", "dimensions_of_bonding": 3, "is_polar": false, "nearest_neighbours_Å": {"Pd–O": 2.0, "Mg–O": 2.11}, "neighbours": {"Mg": "6 O at 2.11 Å [MgO₆ octahedron, angles 84 to 96°]", "Pd": "6 O at 2.00 Å [PdO₆ octahedron]", "O1": "6 Mg at 2.11 Å", "O2": "1 Pd at 2.00 Å and 4 Mg at 2.11 Å"}, "shortest_distances_of_other_pairs_Å": {"Mg–Mg": 2.98, "Mg–Pd": 2.98}, "lowest_mixture_of_other_formulas": [{"formula": "MgO", "space_group": "Fm-3m", "share_of_atoms": 0.533, "formation_energy_eV_per_atom": -2.973, "structure_is_from": "the Materials Project"}, {"formula": "Mg2PdO4", "space_group": "Cmmm", "share_of_atoms": 0.467, "formation_energy_eV_per_atom": -1.952, "structure_is_by_analogy": true}], "energy_above_that_mixture_meV_per_atom": -14}, "notes_on_the_results": {"notes": ["Through its 6 O, Mg shares edges with 8 Mg and 2 Pd, and corners with 6 Mg (Mg–O–Mg 174 to 180°). Through its 6 O, Pd shares edges with 12 Mg.", "The relaxed crystal is itself among the listed phases, one built by analogy with a form of Cd₆PdO₈.", "No moments survive from a start with parallel spins.", "The band gap is direct, at X."]}, "run_times": {"relaxation_and_ground_state": ["The learned potential PET-MAD, first guess at the structure, which DFT may not use (15 atoms): 8 s on 4 vCPUs (AMD EPYC).", "r²SCAN single point, 2 runs (15 atoms): 8 s (4×4×4 k-mesh, spin-polarised) and 9 s (7×7×7 k-mesh) on 4 vCPUs (AMD EPYC).", "r²SCAN relaxation (15 atoms, 4×4×4 k-mesh, 4 steps): 10 s on 4 vCPUs (AMD EPYC).", "r²SCAN single point with band energies, 3 runs (15 atoms, 4×4×4 k-mesh): from 6 s to 7 s (both of those: bands at 11 k-points) on 4 vCPUs (AMD EPYC), summing to 20 s.", "Together these used 3.7 vCPU-minutes."]}}